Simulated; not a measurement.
{"formula": "SrNiZn", "space_group": "P-6m2", "property": "Bader charges", "method": {"name": "r²SCAN, with Bader's analysis of the density", "program": "our DFT code", "known_error": "In our tests on over 100 crystals, our DFT code's and VASP's mean charges of an element differed by 0.01 e in the median, and by about 0.3 e at most, in perchlorates, where our DFT code's match a calculation with all the electrons."}, "notes": ["A Bader charge is not an oxidation state: in a salt it's usually smaller, and in an alloy it also counts how the atoms share the space.", "Our own script averages the atoms' charges, and gives any maximum of the density on a bond between two like atoms of a non-metal or metalloid to those atoms.", "Electrons between the atoms, as in an electride, count as an atom's unless the density has a maximum there."], "values": {"mean_charges_e": {"Sr": 1.32, "Ni": -0.85, "Zn": -0.47}, "mean_basin_volumes_Å3": {"Sr": 20.0, "Ni": 23.8, "Zn": 22.9}}, "structure": {"cell": {"a": 4.177, "c": 4.416}, "sites": [["Sr", "1a", 0, 0, 0], ["Ni", "1d", "1/3", "2/3", 0.5], ["Zn", "1f", "2/3", "1/3", 0.5]], "relaxed_in": "r²SCAN", "starting_structure": "a calculated one from the Alexandria database"}, "ground_state": {"method": "r²SCAN", "program": "our DFT code", "energy_above_hull_meV_per_atom": 76, "magnetic_order": "none"}, "run_times": {"this_property": ["Our DFT code, r²SCAN single point with Bader charges (3 atoms, 3,840 k-points): 24 s on 4 vCPUs (Intel Xeon)."]}}